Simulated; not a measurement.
{"formula": "Fe5Si3", "space_group": "P6_3/mcm", "property": "pair of antisites", "of": {"defect": "Fe and Si on each other's sites", "charge": 0}, "method": {"name": "r²SCAN supercell, relaxed in a fixed cell", "program": "dft", "known_error": "It wasn't checked against measurement; in seven tests a larger cell changed it by up to 0.34 eV, and may change it by more where the two atoms aren't neighbours or leave their sites."}, "notes": ["An element's sites are numbered in the order in which the structure lists them.", "The remaining notes are on the crystal's structure and ground state.", "r²SCAN puts the magnetic metals Cr, Fe and Co too low in energy beside many of their compounds, so one that has been made can seem unstable, most of all where that element is among its competing phases.", "r²SCAN can give a metal moments that are too large, or that the real one lacks, and can choose the wrong order."], "caution": "The crystal's structure or ground state is in some doubt; see the notes after the results.", "values": {"energy_to_exchange_two_nearby_atoms_eV": null}, "structure": {"cell": {"a": 6.72, "c": 4.67}, "sites": [["Fe", "4d", "1/3", "2/3", 0], ["Fe", "6g", 0.2345, 0, 0.25], ["Si", "6g", 0.6012, 0, 0.25]], "relaxed_in": "r²SCAN", "starting_structure": "a measured one from the Crystallography Open Database"}, "ground_state": {"method": "r²SCAN", "program": "dft", "energy_above_hull_meV_per_atom": 6, "magnetic_order": "antiferromagnetic"}, "notes_on_the_results": {"notes": ["Its energy isn't settled. The crystal itself has a lower form, into which the defect lets it relax. With both atoms back on their own sites, the supercell of 64 atoms relaxes to 3 meV per atom under the crystal, or 0.22 eV in all. There Fe has moved furthest, by 0.19 Å, and to within 0.1 Å the space group is Pmn2_1. In a metal, so small a gain may come from the sampling of k-points. In a supercell of 64 atoms that repeats every 8.2 Å, the calculation gave 1.59 eV for the exchange of Fe2–Si (2.33 Å). The swap is set against the supercell relaxed without it, which lies 0.22 eV under the undistorted crystal. The cell's net moment changed by 0.66 μB. A lone swap's energy in this crystal may be very different, so nothing here counts as a value. A learned potential (PET-OMat) gave DFT its first guess.", "The remaining notes are on the crystal's structure and ground state.", "In its magnetic order, a distortion strains the crystal by up to 1.2% and shifts atoms by up to 0.09 Å, which is averaged out in the structure that is given."]}, "run_times": {"this_property": ["The learned potential PET-OMat, relaxations of a supercell with an antisite pair (64 atoms, 10 defect positions): 37 s on 16 vCPUs (Intel Xeon).", "r²SCAN relaxation in a fixed cell, 16 runs (64 atoms, 24 k-points, spin-polarised): from 9.9 min (4 steps) to 68 min (10 steps) on 16 vCPUs, summing to 12 h.", "r²SCAN single point, 14 runs (spin-polarised): from 29 s (32 atoms, 48 k-points) to 22 min (64 atoms, 24 k-points) on 16 vCPUs, summing to 1.8 h.", "r²SCAN single point, 3 runs (64 atoms, spin-polarised): from 33 min (24 k-points) to 4.0 h (245 k-points) on 32 vCPUs, summing to 7.0 h.", "r²SCAN single point, with its SCF unconverged (64 atoms, 24 k-points, spin-polarised): 19 min on 16 vCPUs (AMD EPYC).", "Together these used 447 vCPU-hours.", "Its runs, timed or not, include those on the perfect crystal."]}}